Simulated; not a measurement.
{"formula": "Ta5Cu", "space_group": "Cmmm", "property": "optical response and colour of a metal", "method": {"name": "r²SCAN", "program": "dft", "known_error": "In our tests on 21 metals, its reflectance near 633 nm missed the measured one by 4 percentage points in the median, but by 19 to 28 in copper, TiN and AuAl₂, and in an earlier test by 38 in VN."}, "notes": ["The spectrum is that of independent particles, without local fields or spin–orbit coupling. The free electrons' damping isn't calculated, but taken as 0.1 eV. The transitions between bands are smeared by 0.1 eV, and their lifetimes, which would smooth peaks and dips, are left out.", "A reflectance is a flat surface's at normal incidence, and the colour is that of its mirror reflection in daylight. They and ε are means over polarisations. The film is free-standing and has that mean ε, and the sunlight is AM1.5G. The sphere is far smaller than the wavelength, and a value for a range is a mean over photon energy.", "The lowest plasmon is taken as the first energy at which ε₁ rises through zero with an ε₂ under 2, or under 5 if that zero is sharp. The strongest peak of energy loss can lie far higher. Over 8 eV ε₁ often grazes zero, so the plasmon can be many eV wide, and another zero could have counted. Its energy hasn't been tested against measurement."], "structure": {"cell": {"a": 4.516, "b": 13.342, "c": 3.39}, "sites": [["Ta", "2a", 0, 0, 0], ["Ta", "4i", 0, 0.3365, 0], ["Ta", "4j", 0, 0.1637, 0.5], ["Cu", "2c", 0.5, 0, 0.5]], "relaxed_in": "r²SCAN", "starting_structure": "a calculated one from the Alexandria database"}, "values": {"unscreened_plasma_energy_of_free_electrons_eV": 5.16, "least_unscreened_plasma_energy_over_polarisations_eV": 4.61, "polarisation_of_plasmon_and_onset": "along c", "lowest_plasmon_eV": 21.24, "interband_onset_eV": null, "reflectance_percent": {"450 nm": 52, "550 nm": 57, "633 nm": 62, "650 nm": 63}, "permittivity_at_633_nm": {"ε1": -7.3, "ε2": 20}, "interband_ε2": {"0.5 eV": 113, "0.75 eV": 62, "1 eV": 44, "1.25 eV": 38, "1.5 eV": 30, "2 eV": 20, "3 eV": 16, "5 eV": 14}, "plasmonic_quality_−ε1/ε2_at_633_nm": 0.36, "colour_CIELAB": {"L*": 80, "a*": 2, "b*": 5, "C*": 6}, "sunlight_absorbed_by_an_opaque_piece_percent": 35, "daylight_through_a_10_nm_film_percent": 24, "width_of_hyperbolic_range_eV": 0.0, "absorption_of_a_small_sphere_in_water_um2_per_um3": {"400 to 700 nm": 15, "700 to 1350 nm": 3.9}, "mean_interband_ε2_from_800_to_2500_nm": 52}, "ground_state": {"method": "r²SCAN", "program": "dft", "energy_above_hull_meV_per_atom": 110, "magnetic_order": "none"}, "notes_on_the_results": {"notes": ["The free electrons' plasma energy is 5.16 eV (4.6 along a, 5.0 along b and 5.8 along c). The plasmon is given for light polarised along c, where the crystal conducts best. That polarisation's ε₁ first rises through zero at 3.48 eV, but with an ε₂ of 12 that is too damped to count as a plasmon. The lowest zero that is sharp, or has little loss, is the plasmon at 21.24 eV.", "For light polarised along c, the ε₂ of the transitions between bands is already over 1 at 0.3 eV, the lowest energy that is looked at, so no onset is given. A clear window, in which it stays under 1 just above the plasmon, is looked for only where the plasmon lies under 5 eV.", "At 633 nm, depending on the polarisation, it reflects 60% along a, 62% along b and 63% along c, a contrast of 3 points.", "The absorption of a small sphere of it in water has no strong, clear peak between 0.5 and 5 eV, but rises to 36 μm² per μm³ by 5 eV. The sphere's plasmon needs ε₁ near −3.5 and a small ε₂.", "From 3.63 eV to 5.34 eV, ε₁ is negative for one polarisation and positive for another, and that is the widest of several such stretches. But to count as hyperbolic it has to be larger in size than ε₂ in both, and no such range is 0.05 eV wide. Within that stretch it comes nearest at 5.09 eV, where ε is −1.7 + 16i along a, −1.0 + 12i along b and 1.5 + 14i along c."]}, "run_times": {"this_property": ["r²SCAN single point with independent-particle optics (6 atoms, 560 k-points, 140-point k-mesh for the optics, 100 bands, k·p interpolation between the k-points): 82 s on 4 vCPUs (Intel Xeon)."]}}